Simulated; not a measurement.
{"formula": "Na2AuGa3", "space_group": "Cm", "property": "relaxed structure and formation energy", "method": {"name": "r²SCAN", "program": "dft", "known_error": "On alloys and other crystals with few anions or none in our tests, it missed measured formation enthalpies by 0.05 eV per atom and volumes by 1.5% on average. Its competing phases and elements may have used any of our builds. Put on one zero, their energies agreed within 0.13 meV per atom in nine of ten, but about one magnetic run in fifty ended in another state."}, "notes": ["A learned potential took the relaxation's first steps, and DFT finished it. No distortion of lower symmetry was looked for, except any that an order of spins or orbitals brings, so the crystal may be unstable against one.", "The values with spin–orbit coupling rest on a further run, with no atom moved. All the others leave it out.", "The hull is built from a list of measured and predicted phases of these elements, in the same method. Most of those were relaxed by a learned potential and then loosely by DFT, which in a few left the potential's cell as it was.", "In our tests the cohesive energies of 22 transition metals missed by 0.4 eV per atom on average, and a compound carries its elements' errors in proportion.", "The states at the Fermi level are averaged over about 0.1 eV.", "A label such as Na1 counts that element's sites, in the structure's order.", "The formation energy is relative to bcc Na, fcc Au and α-Ga."], "values": {"formation_energy_eV_per_atom": -0.299, "energy_above_hull_meV_per_atom": 1, "cohesive_energy_eV_per_atom": 2.65, "band_gap_eV": 0.0, "states_at_fermi_level_per_eV_per_atom": 0.25, "unenhanced_sommerfeld_coefficient_mJ_per_K2_per_mol_of_atoms": 0.58, "density_g_per_cm3": 6.15, "volume_Å3_per_atom": 20.34, "magnetic_order": "none", "formation_energy_with_spin_orbit_eV_per_atom": -0.303, "band_gap_with_spin_orbit_eV": 0.0, "states_at_fermi_level_with_spin_orbit_per_eV_per_atom": 0.26, "dimensions_of_bonding": 3, "is_polar": true, "nearest_neighbours_Å": {"Ga–Ga": 2.58, "Au–Ga": 2.6, "Na–Au": 3.05, "Na–Ga": 3.07}, "neighbours": {"Na1": "9 Ga at 3.07 to 3.33 Å, 3 Au (2 at 3.25 and 1 at 3.40 Å) and 3 Na (2 at 3.53 and 1 at 3.73 Å)", "Na2": "3 Au (1 at 3.05 and 2 at 3.09 Å), 9 Ga at 3.12 to 3.36 Å and 3 Na (2 at 3.53 and 1 at 3.73 Å)", "Au": "4 Ga (3 at 2.60 and 1 at 2.68 Å) and 6 Na at 3.05 to 3.40 Å", "Ga1": "3 Ga (2 at 2.58 and 1 at 2.63 Å), 1 Au at 2.68 Å and 6 Na at 3.12 to 3.33 Å", "Ga2": "3 Ga (2 at 2.58 and 1 at 2.65 Å), 1 Au at 2.60 Å and 6 Na at 3.07 to 3.36 Å", "Ga3": "2 Au at 2.60 Å, 2 Ga at 2.63 and 2.65 Å and 6 Na at 3.12 to 3.30 Å"}, "lowest_mixture_of_other_formulas": [{"formula": "Na7Ga13", "space_group": "R-3m", "share_of_atoms": 0.476, "formation_energy_eV_per_atom": -0.23}, {"formula": "NaAuGa", "space_group": "Pnma", "share_of_atoms": 0.429, "formation_energy_eV_per_atom": -0.375, "structure_is_from": "Alexandria"}, {"formula": "NaAuGa2", "space_group": "Cmcm", "share_of_atoms": 0.095, "formation_energy_eV_per_atom": -0.316, "structure_is_by_analogy": true}], "energy_above_that_mixture_meV_per_atom": 1}, "structure": {"cell": {"a": 10.356, "b": 4.443, "c": 7.321, "beta": 133.57}, "sites": [["Na", "2a", 0, 0, 0], ["Na", "2a", 0.1338, 0, 0.64], ["Au", "2a", 0.4082, 0, 0.6001], ["Ga", "2a", 0.4024, 0, 0.228], ["Ga", "2a", 0.7272, 0, 0.0497], ["Ga", "2a", 0.7284, 0, 0.413]], "relaxed_in": "r²SCAN", "before_relaxation": {"source": "a calculated one from the Alexandria database", "space_group": "Cm", "cell": {"a": 10.537, "b": 4.489, "c": 7.376, "beta": 133.25}, "sites": [["Na", "2a", 0, 0, 0], ["Na", "2a", 0.1323, 0, 0.6383], ["Au", "2a", 0.4074, 0, 0.6004], ["Ga", "2a", 0.403, 0, 0.2273], ["Ga", "2a", 0.726, 0, 0.0465], ["Ga", "2a", 0.7271, 0, 0.4129]]}}, "notes_on_the_results": {"notes": ["Another structure of this formula, one built by analogy with a form of Na₂AuCd₃, in space group P6_3/mmc, lies 17 meV per atom above the crystal.", "The relaxed crystal is itself among the listed phases, one from Alexandria.", "No moments survive from a start with parallel spins."]}, "run_times": {"relaxation_and_ground_state": ["The learned potential PET-MAD, first guess at the structure, which DFT may not use (6 atoms): 14 s on 4 vCPUs (AMD EPYC).", "r²SCAN single point, 4 runs (6 atoms): from 9 s (256 k-points, light settings) to 39 s (768 k-points) on 4 vCPUs (Intel Xeon), summing to 79 s.", "r²SCAN relaxation, 2 runs (6 atoms): 12 s (320 k-points, 5 steps) and 20 s (768 k-points, 4 steps) on 16 vCPUs (Intel Xeon).", "r²SCAN single point with band energies (6 atoms, 360 k-points, bands at 546 k-points): 14 s on 16 vCPUs (Intel Xeon).", "r²SCAN single point with density of states (6 atoms, 196 k-points, 1,568-point k-mesh for the density of states): 8 s on 16 vCPUs (Intel Xeon).", "r²SCAN+SOC single point with density of states (6 atoms, 196 k-points, 1,568-point k-mesh for the density of states): 1.9 min on 16 vCPUs (Intel Xeon).", "Together these used 52 vCPU-minutes."]}}